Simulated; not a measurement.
{"formula": "Ba8BiSb3At4", "space_group": "R-3m", "property": "Bader charges", "method": {"name": "r²SCAN+rVV10, with Bader's analysis of the density", "program": "our DFT code", "known_error": "In our tests on over 100 crystals, our DFT code's and VASP's mean charges of an element differed by 0.01 e in the median, and by about 0.3 e at most, in perchlorates, where our DFT code's match a calculation with all the electrons."}, "notes": ["A Bader charge is not an oxidation state: in a salt it's usually smaller, and in an alloy it also counts how the atoms share the space.", "Our own script averages the atoms' charges, and gives any maximum of the density on a bond between two like atoms of a non-metal or metalloid to those atoms.", "The values leave out spin–orbit coupling.", "The remaining notes are on the crystal's structure and ground state.", "Nearly all the compounds of At from which the hull is built are copies of like elements' compounds, so a missing competing phase is likelier than usual.", "Spin–orbit coupling, left out unless a result names it, is strong in At. In our r²SCAN tests it raised four astatides' formation energies by 0.2 eV per At atom, lowered KAtF₄'s by as much, and narrowed the astatides' gaps by up to 0.9 eV.", "The ground state's two gaps alone don't show whether spin–orbit coupling has inverted the bands.", "Without spin–orbit coupling, the gap in r²SCAN+rVV10 of a compound of Pb, Bi or Po can be far wider than the real one, as it is in PbTe and Bi₂Te₃.", "With spin–orbit coupling a gap in r²SCAN+rVV10 is usually too narrow, unless the bands are inverted, so it needn't be nearer the real one than the gap without."], "structure": {"cell": {"a": 10.174, "c": 25.07}, "sites": [["Ba", "6c", 0, 0, 0.2623], ["Ba", "18h", 0.1655, 0.8345, 0.5952], ["Bi", "3a", 0, 0, 0], ["Sb", "9e", 0.5, 0, 0], ["At", "3b", 0, 0, 0.5], ["At", "9d", 0.5, 0, 0.5]], "relaxed_in": "r²SCAN+rVV10", "starting_structure": "a guess, made by putting other elements into another crystal's structure, with its cell estimated from like compounds, by learned potentials and a fit to DFT's volumes"}, "values": {"mean_charges_e": {"Ba": 1.33, "Bi": -1.81, "Sb": -1.86, "At": -0.82}, "mean_basin_volumes_Å3": {"Ba": 31.8, "Bi": 62.2, "Sb": 60.5, "At": 62.7}}, "ground_state": {"method": "r²SCAN+rVV10", "program": "our DFT code", "energy_above_hull_meV_per_atom": 0, "magnetic_order": "none"}, "run_times": {"this_property": ["Our DFT code, r²SCAN+rVV10 single point with Bader charges (16 atoms, 4×4×4 k-mesh): 41 s on 16 vCPUs (Intel Xeon)."]}}